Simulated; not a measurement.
{"property": "XPS core-level shifts at a defect", "host": "zinc-blende CdTe", "formula": "CdTe", "space_group": "F-43m", "defect": "Re on a site of Cd", "symbol": "Re_Cd(+1)", "charge": 1, "series": ["Core-level shifts of the host's atoms around a guest on a site of Cd in zinc-blende CdTe"], "method": "Every value is calculated by DFT, and not measured, in the plane-wave PAW program VASP 6.6.1. The cell has 216 sites, on a lattice from r²SCAN in our DFT code, with one mean-value k-point, a cutoff of 320 eV and the PAW files Cd, Re_pv and Te_GW. The start is the lowest state of this charge in an earlier search of many sites, shapes and spins, in r²SCAN and HSE06. Its relaxation is in the meta-GGA r²SCAN, as a closed shell. That state's bonds, charges and core levels are used to choose at most three atoms, within 5.5 Å of the defect. On that structure, r²SCAN, the screened hybrid HSE06 and the GGA PBEsol give each one's binding energy as the difference of two total energies (ΔSCF), without and with a whole core hole. Its electron leaves the cell, the valence electrons relax, and the atoms and the other core electrons are held. The hole has no spin, and there is no spin–orbit coupling. Such an energy holds a constant of the PAW file, so only its shift is given, from a reference in the same supercell. Our own code aligns each cell with the perfect one by its far atoms' core levels, and takes out the potential of a charged defect's images, as Kumagai and Oba's point charges (Phys. Rev. B 89, 195205) in the crystal's calculated static permittivity. Bader charges are from critic2, with the smooth valence density summed in the whole density's basins, so they can differ from all-electron ones. The warm-ups start from neutral atoms' density, which in a charged cell draws a harmless warning from VASP's mixer (BRMIX).", "definitions": "A positive shift is to a higher binding energy. It's that between two peaks of one sample, with one Fermi level, in the limit of few defects. A defect that moves the Fermi level also moves all the peaks together, which isn't counted. A charged defect's own potential is counted, with no screening by free carriers or by a nearby defect of the other sign. The initial-state part is from the Kohn–Sham core level in the ground state, and the screening part is the rest, which is negative where the electrons screen the hole better than at the reference. The final state is the one that an SCF with a closed shell reached, and there are no satellites, widths or intensities. Few atoms lie beside a dilute defect, so a shift doesn't show that its peak could be seen. A small v is a vacancy.", "lab_check": "This method missed its lab check, whose mark was a mean miss of 25%. On 36 shifts of a host's atom with one or two known bonds changed, r²SCAN's mean miss was 0.63 eV, or 56% of the measured shifts' mean size (59% in HSE06 and 52% in PBEsol). Of the 34 that were measured at 0.3 eV or more, it gave 33 the right sign and 1 almost no shift, but it gave the smaller shift of Si–H in silicon the wrong sign. All are lines of O, C, Si, Ge or As, so no metal's line was checked, and none was measured at a lone defect in a bulk crystal. They are of the same bond at a surface, at an interface or in a film, where its strain, screening and charge differ. Our shift was too large in 13 of the 14 where our defect was charged (mostly O–H), and too small in 15 of the 22 where it was neutral. On 6 shifts between two forms of a guest, mostly in heavily doped or implanted samples, r²SCAN's mean miss was 2.55 eV (89%), with every sign right. Most of that miss is from two shifts in SiO₂ between forms of opposite charge, which it made about 2.5 times too large.", "known_error": "In our tests in r²SCAN, a cell about twice as large moved 35 shifts at 16 charged defects by a mean 0.02 eV (1.5% of their mean size) and at most 0.08, and 12 shifts at 6 neutral ones by a mean 0.04 eV (6%) and at most 0.15, at a deep defect in silicon. A cutoff of 600 eV with harder PAW files for the light elements moved 20 shifts by a mean 0.01 eV (0.7%). Like atoms' core levels in the perfect cells differ by up to 0.04 eV, and mostly by under 0.01, so a shift of under 0.1 eV means little. Searching 47 defects again, with three times the random moves, found a state that was over 0.1 eV lower at 5 of their 154 stable charges (3%), all in oxides.", "notes": ["Re's own line isn't given, as this defect is the reference for Re's other forms in this crystal."], "lines": [{"line": "Te 3d", "atom": "Te3", "which": "the Te whose bonds the defect changes most, or one of several such, which is on or near a site of its own, 2.6 Å from the nearest part of the defect", "neighbours_in_r²SCAN": "1 Re at 2.60 Å and 3 Cd at 2.93 Å", "Bader_charge_in_r²SCAN_e": -0.44, "against": "the line of Te in the perfect crystal", "shift_eV": {"r²SCAN": 0.58, "HSE06": 0.59, "PBEsol": 0.52}, "agreement_between_methods": "The three methods agree on the sign. They span 0.07 eV, or 12% of their mean size.", "parts_in_r²SCAN_eV": {"initial_state": 0.68, "screening": -0.1}, "alignment_and_images_included_in_r²SCAN_eV": 0.18, "reference_sites_in_r²SCAN": [{"neighbours": "4 Cd at 2.84 Å", "Bader_charge_e": -0.6}]}, {"line": "Cd 3d", "atom": "Cd6", "which": "of the Cd at and around the defect, the one with the largest initial-state shift, which is on or near a site of its own, 4.6 Å from the nearest part of the defect", "neighbours_in_r²SCAN": "4 Te at 2.82 to 2.93 Å", "Bader_charge_in_r²SCAN_e": 0.59, "against": "the line of Cd in the perfect crystal", "shift_eV": {"r²SCAN": 0.21, "HSE06": 0.24, "PBEsol": 0.17}, "agreement_between_methods": "The three methods agree on the sign. They span 0.07 eV, or 34% of their mean size.", "parts_in_r²SCAN_eV": {"initial_state": 0.28, "screening": -0.07}, "alignment_and_images_included_in_r²SCAN_eV": 0.18, "reference_sites_in_r²SCAN": [{"neighbours": "4 Te at 2.84 Å", "Bader_charge_e": 0.6}]}], "structure_in_r²SCAN": {"shape": "One Re lies on a 4-fold site of Cd, with 4 Te at 2.60 Å.", "largest_force_eV_per_Å": 0.03, "triplet_above_the_closed_shell_at_this_structure_and_k_point_eV": 0.45, "nearest_and_most_shifted_atoms": {"columns": "atom, x, y and z (Å from the defect's middle), Bader charge (e), and initial-state shift (eV; Cd 3d and Te 3d) from its own site in the perfect crystal, or for one of the defect's own atoms from its reference", "rows": ["Re1 0.000 0.000 0.000 +0.30 –", "Te2 -1.502 -1.497 1.497 -0.44 +0.68", "Te3 1.497 -1.497 -1.503 -0.44 +0.68", "Te4 1.497 1.504 1.496 -0.44 +0.67", "Te5 -1.499 1.499 -1.500 -0.44 +0.67", "Cd6 0.037 -3.257 3.257 +0.59 +0.28", "Cd7 3.257 -3.257 0.035 +0.59 +0.28", "Cd8 3.258 -0.035 3.257 +0.59 +0.28", "Cd9 -3.264 -3.256 -0.043 +0.58 +0.28", "Cd10 -3.264 0.043 3.256 +0.58 +0.28", "Cd11 3.257 0.043 -3.263 +0.58 +0.28", "Cd12 -0.042 -3.258 -3.264 +0.58 +0.28", "Cd13 -0.042 3.265 3.257 +0.58 +0.28", "Cd14 3.258 3.265 -0.043 +0.58 +0.28", "Cd15 -3.262 3.262 0.035 +0.59 +0.28", "Cd16 0.037 3.262 -3.262 +0.59 +0.28"]}, "primitive_cell_Å": ["3.2787 -3.2787 0.0000", "-3.2787 0.0000 -3.2787", "3.2787 3.2787 0.0000"], "supercell_matrix": [[-3, -6, -3], [-3, 0, 3], [-3, 0, -3]], "nearest_image_Å": 19.7}, "run_times": ["r²SCAN relaxation in VASP, with core levels and a triplet's single point (216 atoms): 3,708 s on 16 vCPUs (AMD EPYC).", "r²SCAN relaxation of the perfect cell in VASP, with core levels (216 atoms): 1,719 s on 16 vCPUs (AMD EPYC).", "r²SCAN single point in VASP, and its Bader charges in critic2, 2 runs (216 atoms): 1,392 to 2,111 s each on 16 vCPUs (AMD EPYC, Intel Xeon).", "r²SCAN single points without a core hole and with each, in VASP, from a semilocal warm-up, 3 runs (216 atoms): 1,744 to 4,273 s each on 16 vCPUs (AMD EPYC, Intel Xeon).", "HSE06 single point without a core hole, in VASP, from a semilocal warm-up, 2 runs (216 atoms): 5,432 to 6,523 s each on 16 vCPUs (AMD EPYC, Intel Xeon).", "HSE06 single point with a core hole, in VASP, from a semilocal warm-up, 4 runs (216 atoms): 4,794 to 9,886 s each on 16 vCPUs (AMD EPYC).", "PBEsol single points without a core hole and with each, in VASP, from a semilocal warm-up, 3 runs (216 atoms): 1,318 to 2,279 s each on 16 vCPUs (AMD EPYC, Intel Xeon).", "PBEsol single point without a core hole, in VASP, from a semilocal warm-up (216 atoms): 646 s on 16 vCPUs (Intel Xeon)."]}